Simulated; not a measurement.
{"formula": "MgScRhO4", "space_group": "Imma", "property": "surface energy and band edges", "of": {"face": "(1 1 0)", "termination": "half a plane of Mg, with 2 O at 0.99 Å beneath it as cut"}, "method": {"name": "r²SCAN on a slab, with HSE06 for the band edges that are marked so", "program": "dft", "known_error": "In our tests on ten faces, ionisation energies were on average 0.4 eV off in HSE06 and 0.8 in r²SCAN, and up to 1.1 and 1.7 too low (MgO), and seven faces' affinities 0.3 and 0.4 eV off on average, and up to 0.9 and 1.2; the surface energy is untested."}, "notes": ["The band edges are the crystal's own, and leave out the face's states in the gap.", "The cut leaves half of one plane on each side, and a face that ends in a whole plane can have very different values.", "The cut breaks 5.5 Mg–O (1.95 to 2.02 Å), 5.5 Rh–O (2.07 Å) and 5.5 Sc–O (2.09 Å) bonds per nm², for the two new faces together.", "The slab is bare and stoichiometric. A learned potential (PET-OMat) chose its cut and starting positions, from which r²SCAN relaxed it, with its middle held. A reconstruction may have been missed.", "The remaining notes are on the crystal's structure and ground state.", "In our tests on compounds of Rh, Ir, Pd, Pt or Au with oxygen or a halogen, the gap in r²SCAN was typically 30 to 50% narrower than HSE06's, which may itself be too wide."], "caution": "Some of these results are doubtful; see the notes after them.", "values": {"surface_energy_J_per_m2": 1.56, "ionisation_energy_eV": 4.34, "electron_affinity_eV": 2.96, "ionisation_energy_hse06_eV": 5.28, "electron_affinity_hse06_eV": 2.41, "gap_at_face_eV": 0.87, "filled_surface_states_above_valence_top_eV": 0.15, "empty_surface_states_below_conduction_bottom_eV": 0.37, "tensile_surface_stress_averaged_over_directions_N_per_m": 0.3, "outer_atoms_move_out_from_slab_middle_A": {"Mg": -0.96}}, "structure": {"cell": {"a": 6.171, "b": 6.168, "c": 8.376}, "sites": [["Mg", "4e", 0, 0.25, 0.6334], ["Sc", "4c", 0.25, 0.25, 0.25], ["Rh", "4a", 0, 0, 0], ["O", "8h", 0, 0.0215, 0.2471], ["O", "8i", 0.2249, 0.25, 0.9969]], "relaxed_in": "r²SCAN", "starting_structure": "a calculated one from the Alexandria database", "slab": {"atoms": 140, "thickness_A": 21.8, "surface_cell": {"a": 8.38, "b": 8.73, "gamma": 90.0}}}, "ground_state": {"method": "r²SCAN", "program": "dft", "energy_above_hull_meV_per_atom": 9, "magnetic_order": "none"}, "notes_on_the_results": {"notes": ["Relaxing forms new Mg–O bonds of 2.14 Å in place of severed ones.", "It moves Mg atoms by up to 1.4 Å, so the values are of a face that has rearranged, and may no longer end as it was cut."]}, "run_times": {"this_property": ["The learned potential PET-OMat, first guess at the structure, which DFT may not use (14 atoms): 7 s on 4 vCPUs (AMD EPYC).", "The learned potential PET-OMat, screening and relaxations of candidate slabs, 3 runs (at most 128 atoms): from 2.1 min (1 face) to 8.9 min (12 faces) on 16 vCPUs (AMD EPYC), summing to 14 min.", "r²SCAN single point, 21 runs: from 10 s (28 atoms, 128 k-points) to 6.7 min (140 atoms, 45 k-points, cell with vacuum) on 16 vCPUs, summing to 26 min.", "r²SCAN single point, 3 runs: from 5 s (14 atoms, 96 k-points) to 12 s (28 atoms, 48 k-points) on 4 vCPUs (AMD EPYC), summing to 24 s.", "r²SCAN relaxation in a fixed cell, 6 runs (cell with vacuum): from 32 s (84 atoms, 4 k-points, 5 steps) to 2.2 min (140 atoms, 12 k-points, 5 steps) on 16 vCPUs, summing to 7.9 min.", "r²SCAN single point with band energies, 3 runs (140 atoms, cell with vacuum): from 2.4 min (15 k-points, bands at 14 k-points) to 3.6 min (16 k-points, bands at 16 k-points) on 16 vCPUs (AMD EPYC), summing to 9.0 min.", "r²SCAN single point with band energies, 2 runs (14 atoms, bands at 1 k-point): 3 s (48 k-points) and 4 s (108 k-points) on 4 vCPUs (AMD EPYC).", "HSE06 single point with band energies (14 atoms, 108 k-points, bands at 1 k-point): 17 s on 16 vCPUs (AMD EPYC).", "HSE06 single point, 3 runs (84 atoms, cell with vacuum): from 96 s (4 k-points) to 4.5 min (6 k-points) on 16 vCPUs (AMD EPYC), summing to 8.8 min.", "Together these used 18 vCPU-hours.", "These runs were for 5 cuts of its faces together."]}}